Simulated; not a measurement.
{"formula": "C20H8Br2O2", "space_group": "P2_1/c", "property": "band gap", "method": {"name": "HSE06, without phonons or spin–orbit coupling, but for the values that name the coupling", "program": "dft", "known_error": ""}, "values": {"band_gap_eV": 1.83, "gap_type": "direct", "valence_top_at": "Γ", "conduction_bottom_at": "Γ", "least_direct_gap_eV": 1.83, "band_gap_with_spin_orbit_eV": 1.83}, "structure": {"cell": {"a": 3.793, "b": 13.48, "c": 13.886, "beta": 96.49}, "sites": [["C", "4e", 0.0537, 0.093, 0.4665], ["C", "4e", 0.0547, 0.7487, 0.4692], ["C", "4e", 0.0877, 0.2016, 0.4479], ["C", "4e", 0.0816, 0.5804, 0.9439], ["C", "4e", 0.0979, 0.6487, 0.4529], ["C", "4e", 0.1371, 0.0143, 0.4088], ["C", "4e", 0.1472, 0.6787, 0.9039], ["C", "4e", 0.2374, 0.6223, 0.3679], ["C", "4e", 0.2777, 0.7068, 0.8188], ["C", "4e", 0.3239, 0.6922, 0.301], ["H", "4e", 0.0281, 0.5939, 0.5045], ["H", "4e", 0.2417, 0.0268, 0.3402], ["H", "4e", 0.3459, 0.6528, 0.7662], ["H", "4e", 0.434, 0.6698, 0.2357], ["O", "4e", 0.2136, 0.2399, 0.3802], ["Br", "4e", 0.3167, 0.0144, 0.8451]], "relaxed_in": "r²SCAN+rVV10", "starting_structure": "a measured one from the Crystallography Open Database"}, "ground_state": {"method": "r²SCAN+rVV10", "program": "dft", "energy_above_hull_meV_per_atom": 255, "band_gap_eV": 1.19, "magnetic_order": "none"}, "notes_on_the_results": {"notes": ["Spin–orbit coupling doesn't change the gap in r²SCAN on this structure, and so is taken not to change HSE06's.", "The remaining notes are on the crystal's structure and ground state.", "Its volume ends 5% smaller than in the measured structure from which it began. The calculation leaves out thermal and zero-point expansion."]}, "run_times": {"this_property": ["HSE06 single point with band energies (64 atoms, 12 k-points, bands at 4 k-points): 41 s on 32 vCPUs (Intel Xeon).", "r²SCAN single point, 2 runs (64 atoms): 10 s (20 k-points) and 29 s (56 k-points) on 16 vCPUs (Intel Xeon).", "r²SCAN single point with band energies, 2 runs (64 atoms, 20 k-points): 14 s (bands at 14 k-points) and 35 s (bands at 80 k-points) on 16 vCPUs (Intel Xeon).", "r²SCAN+SOC single point with band energies (64 atoms, 20 k-points, with a search for the band edges over many further k-points): 40 s on 16 vCPUs (Intel Xeon).", "Together these used 56 vCPU-minutes.", "Of these, the runs added for a study of the band edges with spin–orbit coupling (methods run: r²SCAN, r²SCAN+SOC) used 34 vCPU-minutes.", "A calculation may also rest on runs that weren't added for it."]}}